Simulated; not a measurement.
{"formula": "Sc2AgAu", "space_group": "Fm-3m", "property": "orbital make-up of the electronic states", "method": {"name": "r²SCAN, with Löwdin's projections of the states", "program": "our DFT code", "known_error": "In our tests on 61 crystals, our DFT code and VASP agreed within 0.05 eV on a centre and 1 point on a share nine times in ten, but another choice of orbitals often changes a share by 10 to 60% of itself, and typically moves a centre by 0.1 eV, or by 0.3 for an early metal's d and 0.7 for a metal's p."}, "notes": ["Our DFT code projects the states on free atoms' orbitals, made orthogonal by Löwdin's method, and our own script averages over energy, so counts and shares are approximate.", "A shell's centre is the mean energy of the middle 80% of its filled states, over all its element's atoms, and its marks are the means around their 10% and 90% points. Its count includes its share of the bonds, so a formally empty shell has one too.", "Energies are from the Fermi level, and states are counted down to −12 eV, or −17 for Sc 3d. A shell may have gaps between its marks, so its centre is a mean and needn't be a level. Weight in a distant band can pull a mark far out, and the centre too.", "Densities of states are of both spins, and are converged to about 5%, except beside narrow peaks and in dips. Those at the Fermi level are averaged over about 0.1 eV, so beside a steep edge they take in its tail.", "The rest of the states lies in shells that aren't named, such as most elements' outer s, or in no orbital, as between the atoms. Most metals' empty p shells aren't projected on, so their neighbours' counts and shares take in part of that weight.", "The d shell of Sc is wide enough to take in part of the neighbours' states, so its weight in the filled states and at the Fermi level can be too high.", "These states are calculated without spin–orbit coupling, which would split Au 5d."], "structure": {"cell": {"a": 6.789}, "sites": [["Sc", "8c", 0.25, 0.25, 0.25], ["Ag", "4a", 0, 0, 0], ["Au", "4b", 0.5, 0.5, 0.5]], "relaxed_in": "r²SCAN", "starting_structure": "a calculated one from the Open Quantum Materials Database"}, "values": {"filled_shells": {"Sc 3d": {"electrons_per_atom": 1.9, "centre_eV": -2.12, "lower_mark_eV": -5.7, "upper_mark_eV": -0.2}, "Ag 4d": {"electrons_per_atom": 9.7, "centre_eV": -5.43, "lower_mark_eV": -6.0, "upper_mark_eV": -4.5}, "Au 5d": {"electrons_per_atom": 9.6, "centre_eV": -5.2, "lower_mark_eV": -5.9, "upper_mark_eV": -4.4}}, "states_at_the_fermi_level_per_eV_per_atom": 0.61, "mean_states_per_eV_per_atom_in_ranges_from_the_fermi_level": {"−1.5 to 0 eV": 0.58, "−0.3 to 0 eV": 0.61, "0 to 0.3 eV": 0.73, "0 to 1.5 eV": 1.15}, "shares_at_the_fermi_level_percent": {"Sc 3d": 64, "Au 5d": 3, "Ag 4d": 3, "the rest": 30}, "states_at_the_fermi_level_per_eV_per_atom_of_its_element": {"Sc 3d": 0.79, "Ag 4d": 0.064, "Au 5d": 0.085}}, "ground_state": {"method": "r²SCAN", "program": "our DFT code", "energy_above_hull_meV_per_atom": 14, "magnetic_order": "none"}, "notes_on_the_results": {"notes": ["Within 1.5 eV of the Fermi level the density of states, per eV and atom and averaged over about 0.1 eV, is highest (2.04) at +0.65 eV. It stays above half of that from +0.28 to +0.78 eV. Within 1.5 eV of the Fermi level it is lowest (0.25) at the lower end of that range."]}, "run_times": {"this_property": ["Our DFT code, r²SCAN single point with density of states (4 atoms, 9×9×9 k-mesh, 17×17×17 k-mesh for the density of states): 13 s on 4 vCPUs (AMD EPYC)."]}}